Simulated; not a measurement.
{"material": "amorphous SiO₂/largely crystalline HfO₂ with an oxide layer of 50% Hg and 50% La", "family": "dipole layers between amorphous silica and largely crystalline hafnia", "design": {"dopant": "La", "codopant": "Hg", "share": 50}, "added_cations_1e14_per_cm2": {"Hg": 3.63, "La": 3.63}, "method": "Learned potentials made this structure. NEP89 quenched the two films, and PET-MAD relaxed them, and then, with every mass set to 25 u, melted the middle of the stack at 5000 K, held it at 3200 K for 4.5 ps, cooled it to 1400 K in 9 ps and then to 100 K, and relaxed it. r²SCAN at 500 eV (PAW, Γ point, dipole correction) then relaxed it for up to 12 steps, towards 0.12 eV/Å. Atoms tagged 0 stayed where the potentials put them, and those tagged 2 moved as one body. The undoped stacks' and crystalline oxides' values were calculated beforehand in the DFT code, with the same PAW files. A threshold shift is the vacuum step of a blank, which is the same stack with a layer of HfO₂, less this stack's.", "check_against_measurements": "This method missed its check: for six elements, differences between mean shifts were 0.32 V off, where 0.25 was allowed and predicting no change gives 0.44. That supports a large change's direction, and not its size. The other quantities are unchecked. No measured shift was compared for Hg.", "limits": "There is no silicon channel, gate metal or fixed charge, and the layer was put at the interface by hand. The potentials have no explicit long-range electrostatics. PET-MAD's energies favour large dipoles more than r²SCAN's do, so it probably exaggerates differences between layers. The slab's free faces can set its gap. The melt's height is fixed by an assumed volume for each oxide, which the added thickness mostly repeats.", "note": "This is one small glass. Its step scatters from glass to glass by 0.6 to 1.2 V, depending on the layer, so only the mean of many is a prediction. A state's shares are as the DFT code divides it among the atoms, and another division would give other shares.", "zero_of_the_shifts": "The blank only adds HfO₂ to HfO₂, which should shift nothing, yet its vacuum step lies 0.26 ± 0.05 V from that of the stack with no layer, for an unknown cause. So the zero of these shifts is unsure by about that much, and those from the blank were mostly more negative than the measured ones.", "r2SCAN": {"vacuum_step_hafnia_less_silica_eV": -1.537, "slab_gap_eV": 3.344, "highest_filled_state_shares": {"Si": 0.0, "O": 0.81, "Hf": 0.02, "Hg": 0.14, "La": 0.02}, "lowest_empty_state_shares": {"Si": 0.01, "O": 0.54, "Hf": 0.07, "Hg": 0.35, "La": 0.03}, "threshold_shift_V": 0.296, "largest_force_left_eV_per_angstrom": 0.075, "dopants": {"Hg": {"effective_coordination_number": 2.95, "oxygen_bond_angstrom": 2.097, "share_of_its_oxygens_on_Si": 0.25, "share_of_its_oxygens_on_Hf": 0.75}, "La": {"effective_coordination_number": 6.13, "oxygen_bond_angstrom": 2.455, "share_of_its_oxygens_on_Si": 0.22, "share_of_its_oxygens_on_Hf": 0.91}}, "Si_O_Si_bridges": 44, "oxygens_on_one_Si": 8, "O_O_bonds": 0}, "structure_from_the_learned_potentials": {"cell_angstrom": [10.5, 10.5, 29.0], "elements": "Si Si O O O O Si Si O Si Si Si O O Si O O O O O Si Si Si O Si Si O O Si Si O Si O O O O O Si Si O O O O O O O O O O O Si O Si O O O Si O O O Si O O O O O O O O Si Si O O O O O Hf Hf Hf O O O Hf O O O O O Hf O Hf O Hf O O O O Hf O O Hf O Hf Hf Hf O O Hf Hf O Hf O O O O O Hf O O O O O Hf Hf Hf O Hf O Hf O O O O O O Hf O O O O O Hf O Hf O O Hg O La O O Hg O La Hg Hg O O La La O O", "tags": "111011101000100000101010100111110001000011100110010010100101111001100101112111111212122221212121122212221112112222121112212121122211112222221121111111111111111111", "positions_angstrom": [[1.699, 0.103, 11.998], [8.075, 1.066, 9.019], [1.851, 5.69, 9.359], [2.651, 1.291, 7.059], [8.599, 6.812, 12.073], [4.851, 1.89, 15.191], [4.552, 6.89, 11.189], [8.625, 1.405, 5.95], [9.09, 5.82, 19.439], [2.862, 2.906, 6.989], [1.826, 6.92, 8.342], [10.411, 3.842, 5.9], [4.289, 5.558, 10.239], [6.499, 3.457, 7.223], [7.624, 4.631, 7.267], [4.256, 3.054, 6.068], [7.015, 5.874, 6.443], [8.949, 10.359, 5.527], [6.033, 7.322, 11.818], [7.37, 8.236, 5.401], [9.194, 0.066, 11.711], [3.783, 0.12, 7.096], [3.008, 4.641, 9.763], [3.461, 9.398, 6.065], [7.544, 7.889, 11.518], [7.291, 8.768, 8.607], [8.755, 1.414, 7.593], [8.976, 3.869, 13.706], [8.436, 2.868, 12.555], [7.53, 3.876, 10.074], [6.872, 2.533, 12.808], [5.605, 3.478, 12.338], [2.096, 7.242, 5.196], [6.136, 8.044, 7.717], [7.091, 1.838, 5.463], [2.57, 2.778, 13.762], [9.135, 4.276, 6.812], [0.604, 6.722, 5.684], [6.324, 7.329, 6.254], [3.176, 3.6, 8.448], [1.682, 1.667, 11.622], [0.183, 9.962, 12.033], [7.272, 2.366, 9.514], [7.843, 4.937, 8.831], [9.776, 2.42, 5.318], [7.625, 7.956, 9.918], [1.699, 8.314, 9.14], [1.421, 3.504, 6.483], [3.222, 7.095, 7.519], [8.753, 3.624, 11.148], [3.409, 7.758, 6.041], [8.639, 8.682, 7.648], [9.246, 4.536, 15.14], [4.869, 7.239, 5.532], [4.252, 8.095, 10.155], [10.0, 7.893, 5.418], [8.78, 8.806, 6.0], [2.574, 9.891, 10.893], [7.026, 10.352, 8.855], [5.119, 4.422, 13.522], [2.781, 2.762, 12.129], [9.056, 6.111, 15.512], [2.437, 3.991, 11.138], [5.224, 0.85, 6.872], [3.758, 9.966, 8.558], [9.119, 1.386, 12.689], [4.379, 2.476, 11.872], [0.204, 5.249, 5.063], [0.657, 6.54, 7.301], [3.068, 9.048, 9.656], [5.748, 2.313, 6.351], [9.127, 0.578, 10.173], [1.029, 6.083, 20.234], [6.27, 2.498, 20.29], [7.91, 2.496, 23.932], [8.826, 0.572, 17.176], [2.943, 1.14, 14.95], [2.415, 2.474, 18.623], [2.425, 5.887, 18.599], [3.808, 2.561, 20.074], [5.751, 9.473, 20.337], [2.66, 6.001, 23.925], [10.116, 7.71, 19.608], [10.352, 2.499, 23.875], [6.811, 9.109, 16.043], [7.912, 5.995, 23.927], [2.653, 9.5, 23.929], [10.306, 7.752, 21.918], [9.056, 7.748, 23.504], [2.491, 2.43, 16.519], [6.47, 9.496, 22.404], [1.052, 2.494, 20.323], [9.057, 0.745, 23.507], [0.916, 7.277, 17.929], [7.583, 4.242, 22.115], [2.541, 10.429, 13.357], [1.289, 0.237, 15.717], [3.804, 0.747, 23.505], [5.056, 0.746, 21.92], [7.585, 0.744, 22.118], [10.213, 4.219, 19.837], [5.056, 7.745, 21.918], [3.804, 7.749, 23.502], [3.806, 4.248, 23.506], [10.103, 0.786, 19.831], [8.808, 9.722, 19.755], [3.762, 9.377, 15.672], [1.22, 6.001, 22.398], [5.101, 7.572, 19.857], [0.811, 1.075, 18.256], [6.47, 5.995, 22.403], [7.584, 7.747, 22.116], [5.056, 4.246, 21.921], [10.307, 0.747, 21.919], [3.43, 0.576, 18.592], [10.353, 6.0, 23.872], [0.719, 6.336, 16.038], [6.124, 4.186, 18.019], [3.793, 5.966, 20.057], [2.334, 7.751, 22.11], [2.335, 0.75, 22.113], [0.373, 4.425, 15.371], [6.469, 2.493, 22.405], [5.051, 0.859, 19.802], [1.217, 9.5, 22.399], [1.063, 7.571, 14.587], [5.035, 4.212, 19.767], [10.348, 9.5, 23.874], [1.221, 2.499, 22.401], [2.659, 2.5, 23.93], [6.333, 7.927, 18.246], [8.523, 3.699, 16.311], [0.874, 9.401, 20.04], [2.592, 5.924, 16.447], [5.095, 9.496, 23.872], [9.057, 4.244, 23.502], [5.101, 2.496, 23.878], [5.102, 6.0, 23.878], [7.905, 9.496, 23.937], [2.335, 4.249, 22.115], [5.532, 6.322, 16.075], [7.789, 9.587, 17.971], [10.307, 4.245, 21.916], [5.086, 8.075, 16.629], [8.048, 9.42, 12.032], [1.006, 4.24, 18.305], [6.153, 0.419, 15.419], [9.008, 7.967, 17.903], [1.967, 9.567, 17.624], [3.572, 4.22, 18.237], [3.734, 7.822, 18.245], [7.363, 2.398, 17.946], [9.133, 2.558, 19.434], [7.603, 5.932, 17.563], [3.464, 8.21, 13.886], [10.165, 7.316, 13.162], [3.48, 6.848, 12.406], [6.303, 5.985, 20.23], [10.466, 1.976, 16.271], [4.264, 4.283, 15.641], [6.267, 4.239, 11.023], [6.236, 0.466, 18.218]]}, "structure_after_r2SCAN": {"cell_angstrom": [10.5, 10.5, 29.0], "elements": "Si Si O O O O Si Si O Si Si Si O O Si O O O O O Si Si Si O Si Si O O Si Si O Si O O O O O Si Si O O O O O O O O O O O Si O Si O O O Si O O O Si O O O O O O O O Si Si O O O O O Hf Hf Hf O O O Hf O O O O O Hf O Hf O Hf O O O O Hf O O Hf O Hf Hf Hf O O Hf Hf O Hf O O O O O Hf O O O O O Hf Hf Hf O Hf O Hf O O O O O O Hf O O O O O Hf O Hf O O Hg O La O O Hg O La Hg Hg O O La La O O", "tags": "111011101000100000101010100111110001000011100110010010100101111001100101112111111212122221212121122212221112112222121112212121122211112222221121111111111111111111", "positions_angstrom": [[1.76, 0.02, 11.973], [8.081, 1.059, 9.017], [1.88, 5.698, 9.375], [2.651, 1.291, 7.059], [8.605, 6.852, 12.132], [5.021, 1.713, 15.068], [4.594, 6.861, 11.134], [8.625, 1.405, 5.95], [9.302, 5.629, 19.407], [2.862, 2.906, 6.989], [1.826, 6.92, 8.342], [10.411, 3.842, 5.9], [4.333, 5.505, 10.221], [6.499, 3.457, 7.223], [7.624, 4.631, 7.267], [4.256, 3.054, 6.068], [7.015, 5.874, 6.443], [8.949, 10.359, 5.527], [6.049, 7.337, 11.797], [7.37, 8.236, 5.401], [9.241, 0.051, 11.673], [3.783, 0.12, 7.096], [3.024, 4.627, 9.765], [3.461, 9.398, 6.065], [7.565, 7.907, 11.517], [7.291, 8.768, 8.607], [8.755, 1.414, 7.593], [9.097, 3.846, 13.652], [8.522, 2.855, 12.515], [7.576, 3.871, 10.065], [6.958, 2.537, 12.784], [5.677, 3.451, 12.306], [2.096, 7.242, 5.196], [6.136, 8.044, 7.717], [7.091, 1.838, 5.463], [2.697, 2.636, 13.725], [9.135, 4.276, 6.812], [0.604, 6.722, 5.684], [6.324, 7.329, 6.254], [3.176, 3.6, 8.448], [1.802, 1.574, 11.556], [0.224, 9.927, 11.973], [7.288, 2.361, 9.52], [7.843, 4.937, 8.831], [9.776, 2.42, 5.318], [7.656, 7.958, 9.915], [1.703, 8.323, 9.118], [1.421, 3.504, 6.483], [3.222, 7.095, 7.519], [8.823, 3.615, 11.107], [3.409, 7.758, 6.041], [8.639, 8.682, 7.648], [9.416, 4.405, 15.118], [4.869, 7.239, 5.532], [4.303, 8.017, 10.043], [10.0, 7.893, 5.418], [8.78, 8.806, 6.0], [2.674, 9.751, 10.944], [7.026, 10.352, 8.855], [5.154, 4.386, 13.48], [2.877, 2.681, 12.087], [9.238, 5.972, 15.534], [2.486, 3.933, 11.134], [5.224, 0.85, 6.872], [3.758, 9.966, 8.558], [9.194, 1.369, 12.648], [4.476, 2.439, 11.803], [0.204, 5.249, 5.063], [0.657, 6.54, 7.301], [3.107, 8.996, 9.631], [5.748, 2.313, 6.351], [9.159, 0.563, 10.137], [1.243, 5.887, 20.198], [6.474, 2.307, 20.249], [8.119, 2.307, 23.894], [9.023, 0.418, 17.25], [3.098, 1.004, 14.908], [2.621, 2.29, 18.604], [2.621, 5.712, 18.555], [4.014, 2.387, 20.045], [5.98, 9.286, 20.294], [2.869, 5.812, 23.888], [10.308, 7.512, 19.575], [10.561, 2.31, 23.837], [7.002, 8.967, 16.033], [8.121, 5.806, 23.889], [2.862, 9.311, 23.892], [10.515, 7.563, 21.88], [9.266, 7.559, 23.467], [2.691, 2.271, 16.487], [6.679, 9.307, 22.367], [1.269, 2.318, 20.293], [9.266, 0.556, 23.469], [1.097, 7.097, 17.895], [7.792, 4.054, 22.077], [2.555, 10.326, 13.352], [1.455, 0.097, 15.718], [4.013, 0.558, 23.467], [5.265, 0.557, 21.882], [7.794, 0.555, 22.081], [10.426, 4.03, 19.806], [5.266, 7.556, 21.88], [4.013, 7.56, 23.464], [4.015, 4.059, 23.468], [10.291, 0.598, 19.798], [8.981, 9.551, 19.768], [3.94, 9.217, 15.626], [1.429, 5.812, 22.361], [5.293, 7.388, 19.817], [1.016, 0.908, 18.243], [6.679, 5.806, 22.366], [7.793, 7.558, 22.079], [5.265, 4.057, 21.884], [10.516, 0.558, 21.881], [3.618, 0.393, 18.584], [10.562, 5.811, 23.834], [0.895, 6.191, 15.994], [6.324, 3.977, 17.987], [3.987, 5.788, 20.016], [2.543, 7.562, 22.073], [2.544, 0.561, 22.075], [0.539, 4.273, 15.334], [6.678, 2.304, 22.367], [5.25, 0.674, 19.773], [1.426, 9.312, 22.362], [1.169, 7.471, 14.571], [5.233, 4.031, 19.728], [10.557, 9.312, 23.836], [1.43, 2.31, 22.364], [2.868, 2.311, 23.893], [6.52, 7.75, 18.205], [8.687, 3.538, 16.26], [1.065, 9.215, 19.994], [2.768, 5.764, 16.391], [5.304, 9.307, 23.834], [9.266, 4.056, 23.464], [5.31, 2.307, 23.841], [5.312, 5.811, 23.84], [8.114, 9.307, 23.9], [2.544, 4.06, 22.077], [5.726, 6.156, 16.058], [7.963, 9.41, 17.995], [10.516, 4.056, 21.878], [5.279, 7.911, 16.591], [8.07, 9.44, 12.017], [1.199, 4.042, 18.26], [6.301, 0.245, 15.387], [9.186, 7.803, 17.9], [2.145, 9.399, 17.603], [3.765, 4.045, 18.208], [3.92, 7.651, 18.206], [7.552, 2.198, 17.907], [9.337, 2.382, 19.426], [7.777, 5.75, 17.556], [3.589, 8.101, 13.871], [10.182, 7.304, 13.22], [3.493, 6.846, 12.323], [6.502, 5.806, 20.173], [10.65, 1.84, 16.289], [4.428, 4.12, 15.622], [6.333, 4.256, 11.023], [6.385, 0.278, 18.163]]}, "run_times": ["melt and quench of 2 cells with the learned potential PET-MAD, 64 runs (162 atoms): 2,483 to 5,645 s each on 4 vCPUs (AMD EPYC, Intel Xeon).", "r²SCAN relaxation, 117 runs (162 atoms): 129 to 1,489 s each on 16 vCPUs (AMD EPYC, Intel Xeon).", "HSE06 single point, 3 runs (162 atoms): 426 to 849 s each on 16 vCPUs (AMD EPYC, Intel Xeon)."]}